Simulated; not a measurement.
{"formula": "TlCr2V3S8", "space_group": "Cm", "property": "lattice thermal conductivity", "of": {"temperature_K": 300}, "method": {"name": "harmonic phonons by finite displacements in r²SCAN", "program": "Our DFT code for the forces and phonopy 4.13 for the interpolation, with our own scripts for the force constants and sums", "known_error": "In our tests of r²SCAN, 11 of 136 crystals with a measured structure had an imaginary mode, and in 7 crystals whose lowest mode was at 20i to 73i cm⁻¹, VASP's lay within 9 cm⁻¹ of it."}, "notes": ["Wavevectors q are in the reciprocal axes of the conventional cell.", "The vibrations are calculated without spin–orbit coupling, which can shift them with such heavy atoms.", "The remaining notes are on the crystal's structure and ground state.", "r²SCAN can choose the wrong magnetic order, or give one to a crystal that really has none."], "caution": "The crystal's structure or ground state is in some doubt; see the notes after the results.", "structure": {"cell": {"a": 17.646, "b": 3.478, "c": 8.695, "beta": 104.15}, "sites": [["Tl", "2a", 0, 0, 0], ["Cr", "2a", 0.1981, 0, 0.828], ["Cr", "2a", 0.7883, 0, 0.1621], ["V", "2a", 0.1493, 0, 0.4705], ["V", "2a", 0.4874, 0, 0.5015], ["V", "2a", 0.844, 0, 0.5161], ["S", "2a", 0.0676, 0, 0.6539], ["S", "2a", 0.2575, 0, 0.3406], ["S", "2a", 0.3228, 0, 0.0074], ["S", "2a", 0.4081, 0, 0.682], ["S", "2a", 0.5775, 0, 0.3196], ["S", "2a", 0.664, 0, 0.9832], ["S", "2a", 0.7333, 0, 0.6514], ["S", "2a", 0.9203, 0, 0.3332]], "relaxed_in": "r²SCAN", "starting_structure": "a calculated one from the Materials Project"}, "values": {"conductivity_W_per_m_K": null}, "ground_state": {"method": "r²SCAN", "program": "our DFT code", "energy_above_hull_meV_per_atom": 5, "magnetic_order": "ferrimagnetic"}, "notes_on_the_results": {"notes": ["No conductivity was calculated, since the Boltzmann equation needs every phonon to be real.", "There are imaginary modes at 2 of the 6 wavevectors that were calculated. The lowest calculated mode is 17i cm⁻¹ at q = (1/2, 1/2, 1/2). It has 100% of its kinetic energy on Tl, and moves the atoms mostly along a. Tl moves furthest. So the crystal would probably distort at 0 K, unless zero-point motion prevents it. Heat can make such a structure stable, which harmonic phonons can't show.", "The remaining notes are on the crystal's structure and ground state.", "The crystal's relaxation began in space group C2/m with 14 atoms in the primitive cell, and didn't keep that symmetry.", "Against the structure on which the magnetic orders were first compared, the lowest one's relaxation shifts atoms by up to 0.14 Å.", "Without a U, the gap in r²SCAN of a compound with moments on an open d shell can be several times too narrow."]}, "run_times": {"this_property": ["Our DFT code, r²SCAN single point, 225 runs (spin-polarised): from 29 s (14 atoms, 192 k-points) to 2.6 min (28 atoms, 96 k-points) on 16 vCPUs, summing to 5.9 h.", "Our DFT code, PBEsol+U single point, 6 runs (14 atoms, spin-polarised): from 13 s (24 k-points, light settings) to 35 s (48 k-points) on 4 vCPUs (AMD EPYC), summing to 2.5 min.", "Our DFT code, PBEsol+U single point (14 atoms, 192 k-points, spin-polarised): 44 s on 16 vCPUs (AMD EPYC).", "Our DFT code, PBEsol+U search for the lowest filling of the orbitals, 3 runs (14 atoms, spin-polarised, light settings): from 19 s (20 k-points) to 58 s (15 k-points) on 4 vCPUs (AMD EPYC), summing to 1.7 min.", "Our DFT code, PBEsol+U relaxation, 4 runs (14 atoms, spin-polarised): from 18 s (84 k-points, 2 steps) to 69 s (96 k-points, 10 steps) on 16 vCPUs (AMD EPYC), summing to 2.7 min.", "Our DFT code, PBEsol+U single point with band energies, 3 runs (14 atoms, 176 k-points, spin-polarised): from 29 s (bands at 15 k-points) to 79 s (bands at 277 k-points) on 16 vCPUs (AMD EPYC), summing to 2.4 min.", "Our DFT code, PBEsol+U DFPT permittivity and Born charges with their ground state (14 atoms, 90 k-points, 192-point k-mesh for the density and further k-points of its own for the field's response, spin-polarised): 7.9 min on 16 vCPUs (AMD EPYC).", "phonopy, phonon spectrum and thermal properties from given force constants (14 atoms): 6 s on 4 vCPUs (AMD EPYC).", "phonopy, phonon density of states from given force constants (14 atoms): 3 s on 4 vCPUs (AMD EPYC).", "Together these used 99 vCPU-hours."]}}